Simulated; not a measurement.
{"formula": "NbFeRuSn", "space_group": "F-43m", "property": "Bader charges", "method": {"name": "r²SCAN, with Bader's analysis of the density", "program": "our DFT code", "known_error": "In our tests on over 100 crystals, our DFT code's and VASP's mean charges of an element differed by 0.01 e in the median, and by about 0.3 e at most, in perchlorates, where our DFT code's match a calculation with all the electrons."}, "notes": ["A Bader charge is not an oxidation state: in a salt it's usually smaller, and in an alloy it also counts how the atoms share the space.", "Our own script averages the atoms' charges, and gives any maximum of the density on a bond between two like atoms of a non-metal or metalloid to those atoms.", "Electrons between the atoms, as in an electride, count as an atom's unless the density has a maximum there.", "The values leave out spin–orbit coupling.", "The remaining notes are on the crystal's structure and ground state.", "r²SCAN puts the magnetic metals Cr, Fe and Co too low in energy beside many of their compounds, so one that has been made can seem unstable, most of all where that element is among its competing phases.", "r²SCAN can give a metal moments that are too large, or that the real one lacks, and can choose the wrong order."], "caution": "The crystal's structure or ground state is in some doubt; see the notes after the results.", "structure": {"cell": {"a": 6.3}, "sites": [["Nb", "4a", 0, 0, 0], ["Fe", "4c", 0.25, 0.25, 0.25], ["Ru", "4d", 0.75, 0.75, 0.75], ["Sn", "4b", 0.5, 0.5, 0.5]], "relaxed_in": "r²SCAN", "starting_structure": "a calculated one from the Open Quantum Materials Database"}, "values": {"mean_charges_e": {"Nb": 1.07, "Fe": -0.1, "Ru": -1.07, "Sn": 0.1}, "mean_basin_volumes_Å3": {"Nb": 13.9, "Fe": 12.9, "Ru": 18.4, "Sn": 17.2}}, "ground_state": {"method": "r²SCAN", "program": "our DFT code", "energy_above_hull_meV_per_atom": 74, "magnetic_order": "antiferromagnetic"}, "notes_on_the_results": {"notes": ["The remaining notes are on the crystal's structure and ground state.", "In its magnetic order, a distortion strains the crystal by up to 1.3%, which is averaged out in the structure that is given."]}, "run_times": {"this_property": ["Our DFT code, r²SCAN single point with Bader charges (8 atoms, 720 k-points, spin-polarised): 1.7 min on 4 vCPUs (Intel Xeon)."]}}